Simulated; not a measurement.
{"formula": "CrV5(PO4)6", "space_group": "P1", "property": "refractive index and optical absorption", "method": {"name": "r²SCAN+U by independent particles, moved to HSE06's gap, without excitons, local fields, phonons or spin–orbit coupling", "program": "dft", "known_error": "We have no test on magnets, and in our tests on 54 other crystals with direct gaps over 1.2 eV, it missed the refractive index measured below the gap by 3% on average."}, "notes": ["HSE06 can hold up moments and open a false gap in a compound that is really a metal, as many with one d electron or a mixed valence are.", "The onsets share the error of HSE06's gap. In our tests on 44 magnetic insulators of 3d metals, HSE06 missed the measured gap, mostly an edge of absorption, by 0.7 eV on average, and was usually too wide.", "Coordinates of k are in the reciprocal axes of the conventional cell.", "The remaining notes are on the crystal's structure and ground state.", "In our tests on oxides, the gap in r²SCAN with a U missed measured ones by 0.5 eV on average, and was about as often too wide as too narrow.", "r²SCAN+U can choose the wrong magnetic order, or give one to a crystal that really has none.", "With a U, an order of the d orbitals can distort a crystal far more than it really does."], "caution": "Some of these results are doubtful; see the notes after them.", "values": {"refractive_index_at_long_wavelengths": 1.83, "electronic_permittivity": 3.37, "refractive_index_at_589_nm": 1.57, "refractive_index_at_589_nm_by_polarisation": {"at 59° from a": 1.09, "at 57° from b": 1.77, "at 32° from a": 1.85}, "birefringence_at_long_wavelengths": 0.103, "birefringence_at_589_nm": 0.764, "abbe_number": null, "onset_of_direct_absorption_at_1_per_μm_eV": 1.91, "onset_above_band_gap_eV": 0.0, "onset_of_direct_absorption_at_10_per_μm_eV": 1.94, "direct_absorption_at_589_nm_per_μm": 13, "efficiency_of_an_ideal_solar_cell_0.5_μm_thick_by_direct_absorption_percent": 11.1}, "structure": {"cell": {"a": 8.265, "b": 8.365, "c": 8.374, "alpha": 61.35, "beta": 61.89, "gamma": 61.99}, "sites": [["Cr", "1a", 0, 0, 0], ["V", "1a", 0.216, 0.2179, 0.2186], ["V", "1a", 0.3589, 0.3593, 0.3588], ["V", "1a", 0.5031, 0.4996, 0.4993], ["V", "1a", 0.7154, 0.7188, 0.7183], ["V", "1a", 0.8577, 0.8574, 0.8603], ["P", "1a", 0.1097, 0.4016, 0.815], ["P", "1a", 0.3122, 0.9021, 0.6105], ["P", "1a", 0.4018, 0.8171, 0.1106], ["P", "1a", 0.6104, 0.3126, 0.9035], ["P", "1a", 0.814, 0.1076, 0.3983], ["P", "1a", 0.9057, 0.6114, 0.3155], ["O", "1a", 0.0374, 0.2471, 0.8551], ["O", "1a", 0.1055, 0.92, 0.7659], ["O", "1a", 0.1118, 0.4565, 0.3], ["O", "1a", 0.183, 0.3628, 0.9685], ["O", "1a", 0.2482, 0.855, 0.0373], ["O", "1a", 0.2639, 0.4205, 0.6105], ["O", "1a", 0.2971, 0.1063, 0.4551], ["O", "1a", 0.3513, 0.7481, 0.5419], ["O", "1a", 0.3623, 0.9677, 0.1839], ["O", "1a", 0.4215, 0.6109, 0.2638], ["O", "1a", 0.455, 0.2968, 0.1068], ["O", "1a", 0.4652, 0.8628, 0.6863], ["O", "1a", 0.5399, 0.3504, 0.7483], ["O", "1a", 0.6075, 0.2612, 0.4159], ["O", "1a", 0.609, 0.8023, 0.9555], ["O", "1a", 0.6825, 0.468, 0.8625], ["O", "1a", 0.7528, 0.5346, 0.3549], ["O", "1a", 0.7644, 0.1078, 0.9223], ["O", "1a", 0.7995, 0.953, 0.6027], ["O", "1a", 0.8541, 0.038, 0.2443], ["O", "1a", 0.8642, 0.6823, 0.4684], ["O", "1a", 0.9218, 0.7649, 0.1106], ["O", "1a", 0.9544, 0.6059, 0.7992], ["O", "1a", 0.9657, 0.1856, 0.3588]], "relaxed_in": "r²SCAN+U (U = 1 eV on Cr and 1 eV on V)", "starting_structure": "a calculated one from the Alexandria database"}, "ground_state": {"method": "r²SCAN+U", "program": "dft", "energy_above_hull_meV_per_atom": 51, "magnetic_order": "ferrimagnetic", "kind_of_order_is_decided_in_this_method": false}, "notes_on_the_results": {"notes": ["Every transition is moved up by 1.53 eV, which makes the least direct gap 1.91 eV, as in HSE06. That is also its band gap.", "The transition across r²SCAN+U's least direct gap, at the zone-boundary point k = (0.5, 0, 0.5), is weak: its Kane energy 2|p|²/m is 0.01 eV, as a mean over polarisations. No transition at that point up to 3.0 eV higher has a mean Kane energy of 1 eV. But absorption is strong just above that gap, so the transition across the least direct gap doesn't describe the edge.", "Some polarisation reaches 1 per μm at 1.91 eV, and each has done so by 2.09 eV. But they don't all reach it at once until 3.14 eV.", "Up to 9 eV, the mean ε₂, smoothed by 0.1 eV, has 6 peaks, of which the lowest in energy and the most prominent are 1.2 at 2.0 eV, 1.1 at 4.6 eV, 2.6 at 7.8 eV and 2.5 at 8.5 eV.", "Light of 589 nm lies above the direct gap, so the index there is the real part of a complex one, which we haven't tested and which can change fast with the wavelength. The mean index doesn't rise from 656 nm to 486, where it is 2.22 and 1.81, so it has no Abbe number.", "The mean indices, the absorption, its onsets and the efficiency are from n and k averaged over the three principal polarisations, whose permittivities are the eigenvalues of the complex tensor. The electronic permittivity is the mean of those eigenvalues in the static limit, and so needn't be the mean index squared. At 589 nm the three polarisations have indices of 1.09, 1.77 and 1.85, and coefficients 4πk/λ of 38, 0.56 and 1.6 per μm. The onsets that are given for single polarisations are for linear ones, which needn't be these. Where the polarisations differ much, a real film or powder can be far from their mean, depending on its grains' size and orientation. Strong transitions at lower photon energies push at least one polarisation's ε₁ near or below zero there. Local fields and those transitions' lifetimes would move and weaken that resonance, so the values at this wavelength are only rough.", "Sunlight (AM1.5G) offers 16.7 mA/cm² above the band gap of 1.91 eV, of which a film 500 nm thick on a mirror, with no reflection at its front, absorbs 7.5. With only the radiative loss of a perfect absorber with that gap, a film's efficiency would be 11.1%. That is as uncertain as the absorption near the edge.", "The shift exceeds the gap that it corrects, so the strength of the absorption near the edge is uncertain. Where that absorption is strong, the index is uncertain too, even at long wavelengths. In a magnet one shift for all transitions is crude, and those within an ion's own shell, which colour many such crystals, are missing.", "The remaining notes are on the crystal's structure and ground state.", "The crystal's relaxation began in space group R3 with 36 atoms in the primitive cell, and didn't keep that symmetry.", "The magnetic order is undecided, since the lowest states are too close to rank with confidence.", "Against the structure on which the magnetic orders were first compared, the lowest one's relaxation strains the crystal by up to 1.1% and shifts atoms by up to 0.04 Å."]}, "run_times": {"this_property": ["HSE06 single point with band energies (36 atoms, 3×3×3 k-mesh, bands at 9 k-points, spin-polarised): 2.5 min on 32 vCPUs (AMD EPYC).", "r²SCAN+U single point with independent-particle optics (36 atoms, 120 k-points, 60-point k-mesh for the optics, 254 bands, k·p interpolation between the k-points, spin-polarised): 4.9 min on 16 vCPUs (AMD EPYC).", "r²SCAN+U single point with independent-particle optics (36 atoms, 120 k-points, 1 k-point for the optics, 71 empty bands, spin-polarised): 6.8 min on 16 vCPUs (AMD EPYC).", "Together these used 4.5 vCPU-hours."]}}